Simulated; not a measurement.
{"formula": "Mn3CoAl4", "space_group": "P4/mmm", "property": "surface energy and work function", "of": {"face": "(1 0 4)", "termination": "Mn3CoAl4, with Mn3CoAl4 at 2.15 Å beneath it as cut"}, "method": {"name": "r²SCAN on a slab", "program": "dft", "known_error": "In our r²SCAN tests on four faces of Fe and Ni, work functions were 0.25 to 1.0 eV too low, and Fe's mean surface energy matched measurement; other magnets' are untested."}, "notes": ["The slab was started in the crystal's magnetic order, and no other was tried at the face.", "The surface stress is rough: in our test on one face of a metal, it went from 0.8 to 1.9 N/m with the mesh and the thickness.", "The moments are sizes, for each element's outermost atoms, however deep those lie. Each is within a sphere whose radius is about 0.4 of its atom's shortest bond, so a change in that bond at the face changes the value by that alone.", "The slab is bare and stoichiometric. A learned potential (PET-OMat) chose its cut and starting positions, from which r²SCAN relaxed it. A reconstruction may have been missed, and no other thickness was tried.", "The remaining notes are on the crystal's structure and ground state.", "r²SCAN puts the magnetic metals Cr, Fe and Co too low in energy beside many of their compounds, so one that has been made can seem unstable, most of all where that element is among its competing phases.", "r²SCAN can give a metal moments that are too large, or that the real one lacks, and can choose the wrong order.", "r²SCAN's large moments on Mn made several metals' volumes over 5% too large in our tests."], "values": {"surface_energy_J_per_m2": 1.77, "work_function_eV": 4.69, "tensile_surface_stress_averaged_over_directions_N_per_m": 0.8, "outer_atoms_move_out_from_slab_middle_A": {"Al": 0.1, "Mn": 0.0, "Co": 0.02}, "moment_within_spheres_of_topmost_atoms_μB": {"Mn": 3.68, "Co": 1.04}, "their_moment_within_spheres_in_the_crystal_μB": {"Mn": 3.07, "Co": 0.6}}, "structure": {"cell": {"a": 2.814, "c": 13.357}, "sites": [["Mn", "1a", 0, 0, 0], ["Mn", "2g", 0, 0, 0.2646], ["Co", "1b", 0, 0, 0.5], ["Al", "2h", 0.5, 0.5, 0.1334], ["Al", "2h", 0.5, 0.5, 0.3947]], "relaxed_in": "r²SCAN", "starting_structure": "a calculated one from the Alexandria database", "slab": {"atoms": 40, "thickness_A": 10.8, "surface_cell": {"a": 2.81, "b": 17.47, "gamma": 90.0}}}, "ground_state": {"method": "r²SCAN", "program": "dft", "energy_above_hull_meV_per_atom": 10, "magnetic_order": "ferrimagnetic"}, "notes_on_the_results": {"notes": ["The cut breaks 24.4 Mn–Al (2.64 to 2.67 Å), 10.2 Al–Al (2.81 Å), 8.1 Co–Al (2.44 Å), 6.1 Mn–Mn (2.81 Å) and 2.0 Co–Co (2.81 Å) bonds per nm², for the two new faces together."]}, "run_times": {"this_property": ["The learned potential PET-OMat, first guess at the structure, which DFT may not use (8 atoms): 14 s on 4 vCPUs (AMD EPYC).", "The learned potential PET-OMat, screening and relaxations of candidate slabs, 3 runs (at most 96 atoms): from 26 s (1 face) to 2.5 min (15 faces) on 16 vCPUs (AMD EPYC), summing to 3.5 min.", "r²SCAN relaxation in a fixed cell, 5 runs (spin-polarised, cell with vacuum): from 12 s (8 atoms, 169 k-points, 4 steps) to 78 s (40 atoms, 39 k-points, 4 steps) on 16 vCPUs, summing to 4.2 min.", "r²SCAN single point, 6 runs (spin-polarised): from 13 s (8 atoms, 2,000 k-points) to 96 s (32 atoms, 100 k-points, cell with vacuum) on 16 vCPUs, summing to 6.2 min.", "r²SCAN single point, 2 runs (8 atoms, 400 k-points, spin-polarised, cell with vacuum): 36 to 49 s each on 4 vCPUs (AMD EPYC).", "Together these used 3.8 vCPU-hours.", "These runs were for 5 cuts of its faces together."]}}